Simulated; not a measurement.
{"material": "amorphous Y₀.₈Ga₀.₂O₀.₉₁N₀.₃₉ on 4H-SiC", "family": "amorphous insulators on GaN and silicon carbide", "design": {"channel": "4H-SiC", "host": "Y", "guest": "Ga", "share": 0.2, "nitrogen": 0.3}, "what": "one periodic stack of amorphous Y₀.₈Ga₀.₂O₀.₉₁N₀.₃₉ and 4H-SiC(0001), with two interfaces", "formula": "Ga9Y36C120H24N21O48Si120", "method": "Quenched from the melt with the learned potential PET-MAD, and partly relaxed in r²SCAN with the channel's inner planes held. The barriers use this stack's line-up, HSE06 edges for the channel, and dielectric-dependent PBE0 edges for the vibrating glass. The channel is two mirrored halves, whose backs are capped with hydrogen and face each other across a gap.", "check_against_measurements": {"summary": "Barriers for holes were compared with 18 photoemission values from three groups, mostly of simple oxides on GaN. A change of insulator within one group's values was 0.63 eV off, against 1.03 eV for predicting no change, but among the metal oxides alone it was hardly better than predicting no change. Barriers for electrons failed the same check (1.6 eV off, no better than no change), and oxynitrides, the interface's own dipole and the other properties are unchecked.", "properties": {"barrier for holes": {"bar": "missed, with an error in a change of 0.63 eV, where 0.5 was allowed and predicting no change gives 1.03", "least_change_taken_as_resolved": "0.65 eV"}}, "failed": {"barrier for electrons": "an error in a change of 1.63 eV, against a bar of 0.50 and 1.60 for predicting no change"}}, "known_limit": "Against 12 measured cases on GaN and SiC, ten of this method's conduction edges were within about 0.8 eV, as often high as low. MgO's was about 3 eV too low, and that of an oxide of Al and Ti 1.5 eV too high. So a change in the barrier for electrons between insulators was no better than predicting none.", "caveats": ["By our own rule, a cell is partly crystallised if its cations' strongest Bragg peak is over half a perfect crystal's. Glassy ones have 0.15 to 0.4 of it, and some lie between.", "The hybrid's gaps of these glasses can miss those of real films by about 2 eV either way. Silica's is 9.9 eV against a measured 8.9 (Afanas'ev and Stesmans, 2000), and MgO's barriers on GaN are 2.3 eV for holes and 0.1 for electrons, against a measured 1.2 and 2.8 (Supardan and colleagues, 2019)."], "quench_ps": 14.1, "partly_crystallised": false, "strongest_bragg_peak_of_the_cations": 0.231, "barriers_ev": {"electrons": -0.338, "holes": 1.005}, "r2scan_gap_at_one_k_point_ev": 0.561, "largest_force_left_ev_angstrom": 0.092, "structure_from_learned_potential": {"lattice_angstrom": [[9.228, 5.328, 0.0], [-9.228, 5.328, 0.0], [0.0, 0.0, 47.444]], "sites_fractional": [["Si", 0.0046, 0.5109, 0.5766], ["Si", 0.1608, 0.8362, 0.5783], ["Si", 0.006, 0.0058, 0.5775], ["Si", 0.1698, 0.339, 0.5796], ["Si", 0.3315, 0.6764, 0.5779], ["Si", 0.3393, 0.1674, 0.5817], ["Si", 0.4993, 0.5042, 0.5807], ["Si", 0.6598, 0.8301, 0.5801], ["Si", 0.5002, 0.0009, 0.5739], ["Si", 0.6697, 0.3408, 0.579], ["Si", 0.83, 0.6712, 0.5772], ["Si", 0.8343, 0.1771, 0.5786], ["C", 0.167, 0.6735, 0.5635], ["C", 0.3319, 0.0022, 0.5645], ["C", 0.1729, 0.1728, 0.5659], ["C", 0.3338, 0.5061, 0.5662], ["C", 0.5007, 0.8345, 0.5634], ["C", 0.5008, 0.3371, 0.5665], ["C", 0.6627, 0.668, 0.5649], ["C", 0.8327, 0.0046, 0.5672], ["C", 0.6684, 0.1733, 0.5642], ["C", 0.8339, 0.5046, 0.5645], ["C", 0.9968, 0.8372, 0.5639], ["C", 0.0027, 0.339, 0.5655], ["Si", 0.1669, 0.668, 0.5243], ["Si", 0.3324, 0.0008, 0.5247], ["Si", 0.1687, 0.1681, 0.5254], ["Si", 0.3336, 0.5009, 0.5255], ["Si", 0.5001, 0.8325, 0.5242], ["Si", 0.4998, 0.334, 0.5257], ["Si", 0.6653, 0.6666, 0.525], ["Si", 0.8328, 0.0005, 0.5256], ["Si", 0.6675, 0.1686, 0.5243], ["Si", 0.8329, 0.5005, 0.5246], ["Si", 0.9994, 0.834, 0.5245], ["Si", 0.0007, 0.334, 0.5249], ["C", 0.1667, 0.5, 0.5114], ["C", 0.3333, 0.8333, 0.5114], ["C", 0.1667, 1.0, 0.5114], ["C", 0.3333, 0.3333, 0.5114], ["C", 0.5, 0.6667, 0.5114], ["C", 0.5, 0.1667, 0.5114], ["C", 0.6667, 0.5, 0.5114], ["C", 0.8333, 0.8333, 0.5114], ["C", 0.6667, 1.0, 0.5114], ["C", 0.8333, 0.3333, 0.5114], ["C", 0.0, 0.6667, 0.5114], ["C", 0.0, 0.1667, 0.5114], ["Si", 0.1667, 0.5, 0.4715], ["Si", 0.3333, 0.8333, 0.4715], ["Si", 0.1667, 1.0, 0.4715], ["Si", 0.3333, 0.3333, 0.4715], ["Si", 0.5, 0.6667, 0.4715], ["Si", 0.5, 0.1667, 0.4715], ["Si", 0.6667, 0.5, 0.4715], ["Si", 0.8333, 0.8333, 0.4715], ["Si", 0.6667, 1.0, 0.4715], ["Si", 0.8333, 0.3333, 0.4715], ["Si", 0.0, 0.6667, 0.4715], ["Si", 0.0, 0.1667, 0.4715], ["C", 0.1667, 0.6667, 0.4582], ["C", 0.3333, 0.0, 0.4582], ["C", 0.1667, 0.1667, 0.4582], ["C", 0.3333, 0.5, 0.4582], ["C", 0.5, 0.8333, 0.4582], ["C", 0.5, 0.3333, 0.4582], ["C", 0.6667, 0.6667, 0.4582], ["C", 0.8333, 0.0, 0.4582], ["C", 0.6667, 0.1667, 0.4582], ["C", 0.8333, 0.5, 0.4582], ["C", 0.0, 0.8333, 0.4582], ["C", 0.0, 0.3333, 0.4582], ["Si", 0.1667, 0.6667, 0.4184], ["Si", 0.3333, 0.0, 0.4184], ["Si", 0.1667, 0.1667, 0.4184], ["Si", 0.3333, 0.5, 0.4184], ["Si", 0.5, 0.8333, 0.4184], ["Si", 0.5, 0.3333, 0.4184], ["Si", 0.6667, 0.6667, 0.4184], ["Si", 0.8333, 0.0, 0.4184], ["Si", 0.6667, 0.1667, 0.4184], ["Si", 0.8333, 0.5, 0.4184], ["Si", 0.0, 0.8333, 0.4184], ["Si", 0.0, 0.3333, 0.4184], ["C", 1.0, 0.5, 0.4052], ["C", 0.1667, 0.8333, 0.4052], ["C", 0.0, 0.0, 0.4052], ["C", 0.1667, 0.3333, 0.4052], ["C", 0.3333, 0.6667, 0.4052], ["C", 0.3333, 0.1667, 0.4052], ["C", 0.5, 0.5, 0.4052], ["C", 0.6667, 0.8333, 0.4052], ["C", 0.5, 1.0, 0.4052], ["C", 0.6667, 0.3333, 0.4052], ["C", 0.8333, 0.6667, 0.4052], ["C", 0.8333, 0.1667, 0.4052], ["Si", 1.0, 0.5, 0.3653], ["Si", 0.1667, 0.8333, 0.3653], ["Si", 0.0, 0.0, 0.3653], ["Si", 0.1667, 0.3333, 0.3653], ["Si", 0.3333, 0.6667, 0.3653], ["Si", 0.3333, 0.1667, 0.3653], ["Si", 0.5, 0.5, 0.3653], ["Si", 0.6667, 0.8333, 0.3653], ["Si", 0.5, 1.0, 0.3653], ["Si", 0.6667, 0.3333, 0.3653], ["Si", 0.8333, 0.6667, 0.3653], ["Si", 0.8333, 0.1667, 0.3653], ["C", 0.1667, 0.6667, 0.352], ["C", 0.3333, 0.0, 0.352], ["C", 0.1667, 0.1667, 0.352], ["C", 0.3333, 0.5, 0.352], ["C", 0.5, 0.8333, 0.352], ["C", 0.5, 0.3333, 0.352], ["C", 0.6667, 0.6667, 0.352], ["C", 0.8333, 0.0, 0.352], ["C", 0.6667, 0.1667, 0.352], ["C", 0.8333, 0.5, 0.352], ["C", 0.0, 0.8333, 0.352], ["C", 0.0, 0.3333, 0.352], ["H", 0.1667, 0.6667, 0.3295], ["H", 0.3333, 0.0, 0.3295], ["H", 0.1667, 0.1667, 0.3295], ["H", 0.3333, 0.5, 0.3295], ["H", 0.5, 0.8333, 0.3295], ["H", 0.5, 0.3333, 0.3295], ["H", 0.6667, 0.6667, 0.3295], ["H", 0.8333, 0.0, 0.3295], ["H", 0.6667, 0.1667, 0.3295], ["H", 0.8333, 0.5, 0.3295], ["H", 0.0, 0.8333, 0.3295], ["H", 0.0, 0.3333, 0.3295], ["Si", 0.999, 0.5016, 0.9977], ["Si", 0.1676, 0.8357, 0.999], ["Si", 0.0044, 0.0021, 1.0], ["Si", 0.167, 0.3319, 0.9998], ["Si", 0.331, 0.6654, 0.9992], ["Si", 0.3378, 0.1741, 0.9987], ["Si", 0.5051, 0.508, 0.9982], ["Si", 0.6693, 0.8398, 0.0009], ["Si", 0.4984, 0.9984, 0.9982], ["Si", 0.6645, 0.3344, 0.0013], ["Si", 0.8343, 0.6726, 0.0002], ["Si", 0.8324, 0.1681, 0.0007], ["C", 0.166, 0.668, 0.0128], ["C", 0.3349, 0.0033, 0.0124], ["C", 0.1694, 0.1677, 0.0136], ["C", 0.3348, 0.5013, 0.0128], ["C", 0.4983, 0.8336, 0.0132], ["C", 0.5016, 0.34, 0.0139], ["C", 0.668, 0.6718, 0.0135], ["C", 0.8371, 0.0039, 0.0139], ["C", 0.6643, 0.1658, 0.0135], ["C", 0.8333, 0.5029, 0.013], ["C", 0.0022, 0.8352, 0.0138], ["C", 0.0001, 0.3355, 0.0131], ["Si", 0.1664, 0.6667, 0.0524], ["Si", 0.3338, 0.0011, 0.0523], ["Si", 0.1677, 0.1668, 0.0528], ["Si", 0.3339, 0.5003, 0.0524], ["Si", 0.4992, 0.8333, 0.0527], ["Si", 0.4993, 0.3342, 0.053], ["Si", 0.6664, 0.6669, 0.0529], ["Si", 0.8343, 0.0008, 0.0531], ["Si", 0.6658, 0.1659, 0.0529], ["Si", 0.8337, 0.5007, 0.0526], ["Si", 0.0006, 0.8336, 0.053], ["Si", 0.0002, 0.334, 0.0526], ["C", 0.1667, 0.5, 0.0662], ["C", 0.3333, 0.8333, 0.0662], ["C", 0.1667, 1.0, 0.0662], ["C", 0.3333, 0.3333, 0.0662], ["C", 0.5, 0.6667, 0.0662], ["C", 0.5, 0.1667, 0.0662], ["C", 0.6667, 0.5, 0.0662], ["C", 0.8333, 0.8333, 0.0662], ["C", 0.6667, 1.0, 0.0662], ["C", 0.8333, 0.3333, 0.0662], ["C", 0.0, 0.6667, 0.0662], ["C", 0.0, 0.1667, 0.0662], ["Si", 0.1667, 0.5, 0.1061], ["Si", 0.3333, 0.8333, 0.1061], ["Si", 0.1667, 1.0, 0.1061], ["Si", 0.3333, 0.3333, 0.1061], ["Si", 0.5, 0.6667, 0.1061], ["Si", 0.5, 0.1667, 0.1061], ["Si", 0.6667, 0.5, 0.1061], ["Si", 0.8333, 0.8333, 0.1061], ["Si", 0.6667, 1.0, 0.1061], ["Si", 0.8333, 0.3333, 0.1061], ["Si", 0.0, 0.6667, 0.1061], ["Si", 0.0, 0.1667, 0.1061], ["C", 0.1667, 0.6667, 0.1194], ["C", 0.3333, 0.0, 0.1194], ["C", 0.1667, 0.1667, 0.1194], ["C", 0.3333, 0.5, 0.1194], ["C", 0.5, 0.8333, 0.1194], ["C", 0.5, 0.3333, 0.1194], ["C", 0.6667, 0.6667, 0.1194], ["C", 0.8333, 0.0, 0.1194], ["C", 0.6667, 0.1667, 0.1194], ["C", 0.8333, 0.5, 0.1194], ["C", 0.0, 0.8333, 0.1194], ["C", 0.0, 0.3333, 0.1194], ["Si", 0.1667, 0.6667, 0.1592], ["Si", 0.3333, 0.0, 0.1592], ["Si", 0.1667, 0.1667, 0.1592], ["Si", 0.3333, 0.5, 0.1592], ["Si", 0.5, 0.8333, 0.1592], ["Si", 0.5, 0.3333, 0.1592], ["Si", 0.6667, 0.6667, 0.1592], ["Si", 0.8333, 0.0, 0.1592], ["Si", 0.6667, 0.1667, 0.1592], ["Si", 0.8333, 0.5, 0.1592], ["Si", 0.0, 0.8333, 0.1592], ["Si", 0.0, 0.3333, 0.1592], ["C", 1.0, 0.5, 0.1724], ["C", 0.1667, 0.8333, 0.1724], ["C", 0.0, 0.0, 0.1724], ["C", 0.1667, 0.3333, 0.1724], ["C", 0.3333, 0.6667, 0.1724], ["C", 0.3333, 0.1667, 0.1724], ["C", 0.5, 0.5, 0.1724], ["C", 0.6667, 0.8333, 0.1724], ["C", 0.5, 1.0, 0.1724], ["C", 0.6667, 0.3333, 0.1724], ["C", 0.8333, 0.6667, 0.1724], ["C", 0.8333, 0.1667, 0.1724], ["Si", 1.0, 0.5, 0.2123], ["Si", 0.1667, 0.8333, 0.2123], ["Si", 0.0, 0.0, 0.2123], ["Si", 0.1667, 0.3333, 0.2123], ["Si", 0.3333, 0.6667, 0.2123], ["Si", 0.3333, 0.1667, 0.2123], ["Si", 0.5, 0.5, 0.2123], ["Si", 0.6667, 0.8333, 0.2123], ["Si", 0.5, 1.0, 0.2123], ["Si", 0.6667, 0.3333, 0.2123], ["Si", 0.8333, 0.6667, 0.2123], ["Si", 0.8333, 0.1667, 0.2123], ["C", 0.1667, 0.6667, 0.2256], ["C", 0.3333, 0.0, 0.2256], ["C", 0.1667, 0.1667, 0.2256], ["C", 0.3333, 0.5, 0.2256], ["C", 0.5, 0.8333, 0.2256], ["C", 0.5, 0.3333, 0.2256], ["C", 0.6667, 0.6667, 0.2256], ["C", 0.8333, 0.0, 0.2256], ["C", 0.6667, 0.1667, 0.2256], ["C", 0.8333, 0.5, 0.2256], ["C", 0.0, 0.8333, 0.2256], ["C", 0.0, 0.3333, 0.2256], ["H", 0.1667, 0.6667, 0.2481], ["H", 0.3333, 0.0, 0.2481], ["H", 0.1667, 0.1667, 0.2481], ["H", 0.3333, 0.5, 0.2481], ["H", 0.5, 0.8333, 0.2481], ["H", 0.5, 0.3333, 0.2481], ["H", 0.6667, 0.6667, 0.2481], ["H", 0.8333, 0.0, 0.2481], ["H", 0.6667, 0.1667, 0.2481], ["H", 0.8333, 0.5, 0.2481], ["H", 0.0, 0.8333, 0.2481], ["H", 0.0, 0.3333, 0.2481], ["N", 0.9928, 0.4999, 0.9622], ["Y", 0.857, 0.342, 0.754], ["Y", 0.1035, 0.5964, 0.8142], ["O", 0.1647, 0.321, 0.9663], ["Y", 0.7767, 0.5843, 0.8338], ["O", 0.9637, 0.0781, 0.6712], ["Ga", 0.686, 0.6524, 0.9398], ["N", 0.522, 0.3556, 0.6745], ["O", 0.0199, 0.0183, 0.6125], ["O", 0.6691, 0.1026, 0.768], ["N", 0.3471, 0.7045, 0.7829], ["O", 0.3063, 0.7351, 0.6711], ["O", 0.9605, 0.2516, 0.9153], ["Ga", 0.6327, 0.1506, 0.6281], ["Y", 0.8088, 0.3235, 0.9378], ["O", 0.924, 0.5195, 0.847], ["N", 0.678, 0.3397, 0.6171], ["N", 0.7114, 0.8088, 0.9145], ["Ga", 0.619, 0.3953, 0.8966], ["N", 0.7036, 0.8827, 0.7145], ["O", 0.0975, 0.0682, 0.8019], ["Y", 0.981, 0.6856, 0.6415], ["N", 0.6664, 0.3249, 0.7282], ["Ga", 0.4643, 0.3132, 0.952], ["O", 0.5845, 0.456, 0.8626], ["N", 0.4987, 0.5036, 0.6182], ["O", 0.5358, 0.6679, 0.6707], ["O", 0.5272, 0.6918, 0.8452], ["Y", 0.494, 0.1648, 0.7019], ["Y", 0.9524, 0.3673, 0.8724], ["O", 0.0104, 0.5263, 0.6112], ["O", 0.3429, 0.5935, 0.9047], ["Y", 0.5378, 0.6962, 0.7993], ["O", 0.5627, 0.1614, 0.8322], ["O", 0.1519, 0.8489, 0.906], ["O", 0.9813, 0.9522, 0.7416], ["O", 0.3261, 0.6973, 0.612], ["Y", 0.0762, 0.8994, 0.8295], ["O", 0.9572, 0.2325, 0.7336], ["Ga", 0.3833, 0.3897, 0.6962], ["O", 0.4272, 0.9299, 0.7185], ["N", 0.1438, 0.8331, 0.6135], ["Ga", 0.6155, 0.6786, 0.7146], ["O", 0.0959, 0.8428, 0.681], ["O", 0.6764, 0.8521, 0.9669], ["O", 0.7389, 0.3079, 0.8923], ["O", 0.3498, 0.2324, 0.7232], ["O", 0.7607, 0.0817, 0.8598], ["O", 0.6472, 0.3219, 0.9672], ["Y", 0.5384, 0.8692, 0.685], ["Y", 0.4212, 0.9496, 0.7653], ["Y", 0.8756, 0.032, 0.9382], ["Y", 0.7356, 0.1245, 0.8123], ["Y", 0.7589, 0.4921, 0.693], ["N", 0.4445, 0.9151, 0.9025], ["Y", 0.4558, 0.2784, 0.8183], ["O", 0.1757, 0.482, 0.8484], ["Y", 0.9135, 0.8812, 0.697], ["N", 0.6507, 0.8201, 0.6164], ["Y", 0.5399, 0.4091, 0.7517], ["O", 0.325, 0.6562, 0.9649], ["O", 0.8194, 0.1613, 0.9664], ["O", 0.508, 0.9933, 0.6083], ["Y", 0.8084, 0.0057, 0.7523], ["O", 0.8397, 0.6914, 0.9662], ["O", 0.174, 0.3439, 0.6147], ["N", 0.9454, 0.3275, 0.8015], ["Y", 0.0007, 0.2945, 0.6889], ["Y", 0.1834, 0.1842, 0.6422], ["O", 0.2896, 0.2863, 0.8434], ["Y", 0.3795, 0.4916, 0.8669], ["Ga", 0.6585, 0.6684, 0.636], ["Y", 0.1299, 0.2829, 0.8129], ["O", 0.5989, 0.5, 0.7988], ["O", 0.2103, 0.8051, 0.8396], ["Y", 0.8381, 0.0045, 0.6318], ["O", 0.7198, 0.9099, 0.7967], ["N", 0.8265, 0.191, 0.6166], ["Y", 0.3342, 0.001, 0.9322], ["O", 0.7541, 0.5427, 0.9193], ["N", 0.7635, 0.6417, 0.7284], ["Y", 0.7168, 0.8553, 0.8682], ["N", 0.5208, 0.5093, 0.962], ["O", 0.5642, 0.0692, 0.6636], ["N", 0.9228, 0.4456, 0.6693], ["N", 0.0509, 0.5743, 0.741], ["Y", 0.4978, 0.791, 0.9336], ["O", 0.0095, 0.0039, 0.9661], ["O", 0.4869, 0.9827, 0.964], ["Y", 0.9648, 0.7311, 0.7562], ["Y", 0.1632, 0.4661, 0.9359], ["Y", 0.5737, 0.1033, 0.8754], ["Y", 0.2462, 0.5183, 0.7522], ["Y", 0.2386, 0.7348, 0.8815], ["O", 0.4144, 0.1659, 0.7784], ["Y", 0.1945, 0.7595, 0.7086], ["O", 0.1674, 0.8404, 0.9649], ["O", 0.0507, 0.5447, 0.9046], ["O", 0.8185, 0.6675, 0.6116], ["Y", 0.2013, 0.1097, 0.7581], ["Y", 0.9951, 0.6836, 0.9336], ["O", 0.8014, 0.7024, 0.6647], ["Ga", 0.8765, 0.377, 0.6324], ["O", 0.2009, 0.8972, 0.7515], ["O", 0.8725, 0.8032, 0.8511], ["N", 0.4383, 0.5306, 0.7281], ["N", 0.4619, 0.2406, 0.9155], ["Ga", 0.5127, 0.345, 0.6337], ["N", 0.3542, 0.1645, 0.6188], ["O", 0.9654, 0.7061, 0.802], ["Y", 0.3302, 0.5546, 0.6442], ["N", 0.2225, 0.365, 0.6758], ["O", 0.2729, 0.3551, 0.7775], ["Y", 0.3292, 0.8933, 0.6364]]}, "structure_after_r2scan": {"lattice_angstrom": [[9.228, 5.328, 0.0], [-9.228, 5.328, 0.0], [0.0, 0.0, 47.444]], "sites_fractional": [["Si", 0.0041, 0.5063, 0.5762], ["Si", 0.1614, 0.8335, 0.5785], ["Si", 0.0023, 0.0013, 0.577], ["Si", 0.1683, 0.3337, 0.5789], ["Si", 0.3318, 0.6704, 0.5769], ["Si", 0.3385, 0.1645, 0.5803], ["Si", 0.4998, 0.4994, 0.5797], ["Si", 0.6611, 0.8265, 0.5788], ["Si", 0.4989, 0.9972, 0.5734], ["Si", 0.669, 0.3348, 0.5784], ["Si", 0.8301, 0.6669, 0.5769], ["Si", 0.8327, 0.171, 0.5778], ["C", 0.1669, 0.67, 0.5635], ["C", 0.3311, 0.9987, 0.5641], ["C", 0.1706, 0.1681, 0.5654], ["C", 0.3334, 0.5012, 0.5657], ["C", 0.5, 0.8311, 0.5631], ["C", 0.5013, 0.3337, 0.5657], ["C", 0.6635, 0.664, 0.5642], ["C", 0.8319, 0.001, 0.5659], ["C", 0.6672, 0.1687, 0.5637], ["C", 0.8338, 0.5006, 0.5644], ["C", 0.997, 0.8338, 0.564], ["C", 0.0018, 0.3353, 0.5652], ["Si", 0.1668, 0.6676, 0.5243], ["Si", 0.3319, 0.9998, 0.5246], ["Si", 0.1681, 0.1672, 0.5252], ["Si", 0.3335, 0.5, 0.5252], ["Si", 0.5, 0.832, 0.524], ["Si", 0.5002, 0.3334, 0.5254], ["Si", 0.6655, 0.6659, 0.5248], ["Si", 0.8326, 0.9999, 0.5252], ["Si", 0.6672, 0.1678, 0.5242], ["Si", 0.8328, 0.4998, 0.5246], ["Si", 0.9996, 0.8334, 0.5245], ["Si", 0.0006, 0.3334, 0.5249], ["C", 0.1667, 0.5, 0.5114], ["C", 0.3333, 0.8333, 0.5114], ["C", 0.1667, 1.0, 0.5114], ["C", 0.3333, 0.3333, 0.5114], ["C", 0.5, 0.6667, 0.5114], ["C", 0.5, 0.1667, 0.5114], ["C", 0.6667, 0.5, 0.5114], ["C", 0.8333, 0.8333, 0.5114], ["C", 0.6667, 1.0, 0.5114], ["C", 0.8333, 0.3333, 0.5114], ["C", 0.0, 0.6667, 0.5114], ["C", 0.0, 0.1667, 0.5114], ["Si", 0.1667, 0.5, 0.4715], ["Si", 0.3333, 0.8333, 0.4715], ["Si", 0.1667, 1.0, 0.4715], ["Si", 0.3333, 0.3333, 0.4715], ["Si", 0.5, 0.6667, 0.4715], ["Si", 0.5, 0.1667, 0.4715], ["Si", 0.6667, 0.5, 0.4715], ["Si", 0.8333, 0.8333, 0.4715], ["Si", 0.6667, 1.0, 0.4715], ["Si", 0.8333, 0.3333, 0.4715], ["Si", 0.0, 0.6667, 0.4715], ["Si", 0.0, 0.1667, 0.4715], ["C", 0.1667, 0.6667, 0.4582], ["C", 0.3333, 0.0, 0.4582], ["C", 0.1667, 0.1667, 0.4582], ["C", 0.3333, 0.5, 0.4582], ["C", 0.5, 0.8333, 0.4582], ["C", 0.5, 0.3333, 0.4582], ["C", 0.6667, 0.6667, 0.4582], ["C", 0.8333, 0.0, 0.4582], ["C", 0.6667, 0.1667, 0.4582], ["C", 0.8333, 0.5, 0.4582], ["C", 0.0, 0.8333, 0.4582], ["C", 0.0, 0.3333, 0.4582], ["Si", 0.1667, 0.6667, 0.4184], ["Si", 0.3333, 0.0, 0.4184], ["Si", 0.1667, 0.1667, 0.4184], ["Si", 0.3333, 0.5, 0.4184], ["Si", 0.5, 0.8333, 0.4184], ["Si", 0.5, 0.3333, 0.4184], ["Si", 0.6667, 0.6667, 0.4184], ["Si", 0.8333, 0.0, 0.4184], ["Si", 0.6667, 0.1667, 0.4184], ["Si", 0.8333, 0.5, 0.4184], ["Si", 0.0, 0.8333, 0.4184], ["Si", 0.0, 0.3333, 0.4184], ["C", 1.0, 0.5, 0.4052], ["C", 0.1667, 0.8333, 0.4052], ["C", 0.0, 0.0, 0.4052], ["C", 0.1667, 0.3333, 0.4052], ["C", 0.3333, 0.6667, 0.4052], ["C", 0.3333, 0.1667, 0.4052], ["C", 0.5, 0.5, 0.4052], ["C", 0.6667, 0.8333, 0.4052], ["C", 0.5, 1.0, 0.4052], ["C", 0.6667, 0.3333, 0.4052], ["C", 0.8333, 0.6667, 0.4052], ["C", 0.8333, 0.1667, 0.4052], ["Si", 1.0, 0.5, 0.3653], ["Si", 0.1667, 0.8333, 0.3653], ["Si", 0.0, 0.0, 0.3653], ["Si", 0.1667, 0.3333, 0.3653], ["Si", 0.3333, 0.6667, 0.3653], ["Si", 0.3333, 0.1667, 0.3653], ["Si", 0.5, 0.5, 0.3653], ["Si", 0.6667, 0.8333, 0.3653], ["Si", 0.5, 1.0, 0.3653], ["Si", 0.6667, 0.3333, 0.3653], ["Si", 0.8333, 0.6667, 0.3653], ["Si", 0.8333, 0.1667, 0.3653], ["C", 0.1667, 0.6667, 0.352], ["C", 0.3333, 0.0, 0.352], ["C", 0.1667, 0.1667, 0.352], ["C", 0.3333, 0.5, 0.352], ["C", 0.5, 0.8333, 0.352], ["C", 0.5, 0.3333, 0.352], ["C", 0.6667, 0.6667, 0.352], ["C", 0.8333, 0.0, 0.352], ["C", 0.6667, 0.1667, 0.352], ["C", 0.8333, 0.5, 0.352], ["C", 0.0, 0.8333, 0.352], ["C", 0.0, 0.3333, 0.352], ["H", 0.1667, 0.6667, 0.3295], ["H", 0.3333, 0.0, 0.3295], ["H", 0.1667, 0.1667, 0.3295], ["H", 0.3333, 0.5, 0.3295], ["H", 0.5, 0.8333, 0.3295], ["H", 0.5, 0.3333, 0.3295], ["H", 0.6667, 0.6667, 0.3295], ["H", 0.8333, 0.0, 0.3295], ["H", 0.6667, 0.1667, 0.3295], ["H", 0.8333, 0.5, 0.3295], ["H", 0.0, 0.8333, 0.3295], ["H", 0.0, 0.3333, 0.3295], ["Si", 0.9991, 0.4978, 0.9977], ["Si", 0.1646, 0.8306, 0.9985], ["Si", 0.0021, 0.9968, 1.0], ["Si", 0.1678, 0.3304, 0.9999], ["Si", 0.3305, 0.6633, 0.9989], ["Si", 0.3324, 0.166, 0.008], ["Si", 0.5034, 0.5071, 0.9979], ["Si", 0.6692, 0.8358, 0.0005], ["Si", 0.5003, 0.996, 0.9977], ["Si", 0.6653, 0.3295, 0.0011], ["Si", 0.8343, 0.6687, 0.0003], ["Si", 0.8328, 0.1645, 0.0007], ["C", 0.1658, 0.6657, 0.0123], ["C", 0.3338, 0.9983, 0.0122], ["C", 0.1656, 0.1642, 0.0143], ["C", 0.3345, 0.4994, 0.0126], ["C", 0.4987, 0.8313, 0.0125], ["C", 0.4998, 0.336, 0.0127], ["C", 0.6678, 0.6682, 0.0133], ["C", 0.8363, 0.0003, 0.0136], ["C", 0.6645, 0.163, 0.0132], ["C", 0.832, 0.4989, 0.0126], ["C", 0.0017, 0.832, 0.0135], ["C", 0.0005, 0.3322, 0.0128], ["Si", 0.1658, 0.6658, 0.0523], ["Si", 0.3332, 0.9987, 0.0534], ["Si", 0.1655, 0.1661, 0.0541], ["Si", 0.3338, 0.5007, 0.0525], ["Si", 0.4998, 0.8329, 0.0525], ["Si", 0.5002, 0.3349, 0.0537], ["Si", 0.6664, 0.6671, 0.0529], ["Si", 0.8338, 0.9997, 0.0531], ["Si", 0.6665, 0.1654, 0.0529], ["Si", 0.834, 0.4999, 0.0526], ["Si", 0.9999, 0.8324, 0.053], ["Si", 0.0002, 0.3339, 0.0526], ["C", 0.1667, 0.5, 0.0662], ["C", 0.3333, 0.8333, 0.0662], ["C", 0.1667, 1.0, 0.0662], ["C", 0.3333, 0.3333, 0.0662], ["C", 0.5, 0.6667, 0.0662], ["C", 0.5, 0.1667, 0.0662], ["C", 0.6667, 0.5, 0.0662], ["C", 0.8333, 0.8333, 0.0662], ["C", 0.6667, 1.0, 0.0662], ["C", 0.8333, 0.3333, 0.0662], ["C", 0.0, 0.6667, 0.0662], ["C", 0.0, 0.1667, 0.0662], ["Si", 0.1667, 0.5, 0.1061], ["Si", 0.3333, 0.8333, 0.1061], ["Si", 0.1667, 1.0, 0.1061], ["Si", 0.3333, 0.3333, 0.1061], ["Si", 0.5, 0.6667, 0.1061], ["Si", 0.5, 0.1667, 0.1061], ["Si", 0.6667, 0.5, 0.1061], ["Si", 0.8333, 0.8333, 0.1061], ["Si", 0.6667, 1.0, 0.1061], ["Si", 0.8333, 0.3333, 0.1061], ["Si", 0.0, 0.6667, 0.1061], ["Si", 0.0, 0.1667, 0.1061], ["C", 0.1667, 0.6667, 0.1194], ["C", 0.3333, 0.0, 0.1194], ["C", 0.1667, 0.1667, 0.1194], ["C", 0.3333, 0.5, 0.1194], ["C", 0.5, 0.8333, 0.1194], ["C", 0.5, 0.3333, 0.1194], ["C", 0.6667, 0.6667, 0.1194], ["C", 0.8333, 0.0, 0.1194], ["C", 0.6667, 0.1667, 0.1194], ["C", 0.8333, 0.5, 0.1194], ["C", 0.0, 0.8333, 0.1194], ["C", 0.0, 0.3333, 0.1194], ["Si", 0.1667, 0.6667, 0.1592], ["Si", 0.3333, 0.0, 0.1592], ["Si", 0.1667, 0.1667, 0.1592], ["Si", 0.3333, 0.5, 0.1592], ["Si", 0.5, 0.8333, 0.1592], ["Si", 0.5, 0.3333, 0.1592], ["Si", 0.6667, 0.6667, 0.1592], ["Si", 0.8333, 0.0, 0.1592], ["Si", 0.6667, 0.1667, 0.1592], ["Si", 0.8333, 0.5, 0.1592], ["Si", 0.0, 0.8333, 0.1592], ["Si", 0.0, 0.3333, 0.1592], ["C", 1.0, 0.5, 0.1724], ["C", 0.1667, 0.8333, 0.1724], ["C", 0.0, 0.0, 0.1724], ["C", 0.1667, 0.3333, 0.1724], ["C", 0.3333, 0.6667, 0.1724], ["C", 0.3333, 0.1667, 0.1724], ["C", 0.5, 0.5, 0.1724], ["C", 0.6667, 0.8333, 0.1724], ["C", 0.5, 1.0, 0.1724], ["C", 0.6667, 0.3333, 0.1724], ["C", 0.8333, 0.6667, 0.1724], ["C", 0.8333, 0.1667, 0.1724], ["Si", 1.0, 0.5, 0.2123], ["Si", 0.1667, 0.8333, 0.2123], ["Si", 0.0, 0.0, 0.2123], ["Si", 0.1667, 0.3333, 0.2123], ["Si", 0.3333, 0.6667, 0.2123], ["Si", 0.3333, 0.1667, 0.2123], ["Si", 0.5, 0.5, 0.2123], ["Si", 0.6667, 0.8333, 0.2123], ["Si", 0.5, 1.0, 0.2123], ["Si", 0.6667, 0.3333, 0.2123], ["Si", 0.8333, 0.6667, 0.2123], ["Si", 0.8333, 0.1667, 0.2123], ["C", 0.1667, 0.6667, 0.2256], ["C", 0.3333, 0.0, 0.2256], ["C", 0.1667, 0.1667, 0.2256], ["C", 0.3333, 0.5, 0.2256], ["C", 0.5, 0.8333, 0.2256], ["C", 0.5, 0.3333, 0.2256], ["C", 0.6667, 0.6667, 0.2256], ["C", 0.8333, 0.0, 0.2256], ["C", 0.6667, 0.1667, 0.2256], ["C", 0.8333, 0.5, 0.2256], ["C", 0.0, 0.8333, 0.2256], ["C", 0.0, 0.3333, 0.2256], ["H", 0.1667, 0.6667, 0.2481], ["H", 0.3333, 0.0, 0.2481], ["H", 0.1667, 0.1667, 0.2481], ["H", 0.3333, 0.5, 0.2481], ["H", 0.5, 0.8333, 0.2481], ["H", 0.5, 0.3333, 0.2481], ["H", 0.6667, 0.6667, 0.2481], ["H", 0.8333, 0.0, 0.2481], ["H", 0.6667, 0.1667, 0.2481], ["H", 0.8333, 0.5, 0.2481], ["H", 0.0, 0.8333, 0.2481], ["H", 0.0, 0.3333, 0.2481], ["N", 0.9945, 0.4933, 0.9618], ["Y", 0.8545, 0.3114, 0.7521], ["Y", 0.105, 0.5598, 0.8138], ["O", 0.171, 0.3133, 0.9665], ["Y", 0.7774, 0.5506, 0.8318], ["O", 0.9549, 0.0565, 0.6723], ["Ga", 0.6948, 0.6624, 0.9411], ["N", 0.5198, 0.332, 0.6734], ["O", 0.008, 0.0105, 0.612], ["O", 0.6722, 0.0761, 0.768], ["N", 0.345, 0.6684, 0.7828], ["O", 0.3021, 0.7113, 0.6711], ["O", 0.9649, 0.2408, 0.9157], ["Ga", 0.6321, 0.1409, 0.6284], ["Y", 0.8145, 0.3149, 0.938], ["O", 0.9149, 0.4732, 0.8445], ["N", 0.6774, 0.3295, 0.6166], ["N", 0.7189, 0.8016, 0.9132], ["Ga", 0.6184, 0.3691, 0.894], ["N", 0.6992, 0.8525, 0.7171], ["O", 0.1024, 0.0352, 0.8024], ["Y", 0.9796, 0.6766, 0.6411], ["N", 0.6619, 0.2917, 0.7262], ["Ga", 0.5252, 0.3613, 0.9452], ["O", 0.5852, 0.4253, 0.8602], ["N", 0.4996, 0.4955, 0.6168], ["O", 0.5316, 0.6573, 0.6663], ["O", 0.5279, 0.6608, 0.8459], ["Y", 0.4894, 0.1361, 0.7005], ["Y", 0.9587, 0.3456, 0.8735], ["O", 0.0093, 0.5191, 0.611], ["O", 0.3427, 0.5794, 0.9045], ["Y", 0.5361, 0.6648, 0.8], ["O", 0.5679, 0.1345, 0.8313], ["O", 0.1518, 0.8337, 0.9049], ["O", 0.9808, 0.9194, 0.7422], ["O", 0.328, 0.6846, 0.6113], ["Y", 0.0779, 0.864, 0.8293], ["O", 0.9501, 0.1982, 0.7321], ["Ga", 0.3827, 0.3653, 0.6955], ["O", 0.4242, 0.9046, 0.7186], ["N", 0.1486, 0.8298, 0.6141], ["Ga", 0.6186, 0.655, 0.7223], ["O", 0.0849, 0.8127, 0.6831], ["O", 0.6789, 0.8433, 0.9661], ["O", 0.7349, 0.2814, 0.8924], ["O", 0.3447, 0.2013, 0.7225], ["O", 0.7718, 0.0576, 0.8585], ["O", 0.6458, 0.3129, 0.9667], ["Y", 0.5363, 0.8396, 0.6864], ["Y", 0.4241, 0.9213, 0.7651], ["Y", 0.8778, 0.0254, 0.9384], ["Y", 0.7443, 0.1046, 0.8112], ["Y", 0.7536, 0.4679, 0.6924], ["N", 0.4445, 0.9013, 0.9021], ["Y", 0.4547, 0.2482, 0.8179], ["O", 0.1742, 0.4491, 0.8492], ["Y", 0.9107, 0.8602, 0.6968], ["N", 0.6546, 0.8143, 0.6147], ["Y", 0.5354, 0.372, 0.7515], ["O", 0.3245, 0.6523, 0.9644], ["O", 0.8193, 0.1543, 0.9662], ["O", 0.5046, 0.9897, 0.6077], ["Y", 0.8148, 0.9806, 0.7538], ["O", 0.8435, 0.6849, 0.9658], ["O", 0.1719, 0.333, 0.6139], ["N", 0.9585, 0.2992, 0.7977], ["Y", 0.0024, 0.2779, 0.6889], ["Y", 0.179, 0.1652, 0.6406], ["O", 0.294, 0.262, 0.8437], ["Y", 0.3787, 0.4628, 0.868], ["Ga", 0.6555, 0.6604, 0.635], ["Y", 0.1323, 0.2484, 0.8132], ["O", 0.5986, 0.4659, 0.7981], ["O", 0.21, 0.7689, 0.8395], ["Y", 0.8278, 0.9956, 0.6333], ["O", 0.7161, 0.8813, 0.798], ["N", 0.8245, 0.1814, 0.6153], ["Y", 0.3359, 0.9911, 0.9304], ["O", 0.7314, 0.5112, 0.9215], ["N", 0.7582, 0.6043, 0.7312], ["Y", 0.7245, 0.829, 0.8665], ["N", 0.5233, 0.5173, 0.9615], ["O", 0.5697, 0.042, 0.6631], ["N", 0.9198, 0.4257, 0.6689], ["N", 0.0496, 0.5385, 0.7391], ["Y", 0.498, 0.7787, 0.9331], ["O", 0.0138, 0.0013, 0.966], ["O", 0.4865, 0.982, 0.9635], ["Y", 0.9677, 0.6996, 0.756], ["Y", 0.1669, 0.4581, 0.9368], ["Y", 0.587, 0.0754, 0.8735], ["Y", 0.2396, 0.4804, 0.7531], ["Y", 0.2391, 0.7138, 0.8819], ["O", 0.4171, 0.1342, 0.7779], ["Y", 0.1925, 0.7308, 0.7086], ["O", 0.1681, 0.8372, 0.9641], ["O", 0.045, 0.5284, 0.9045], ["O", 0.8197, 0.6611, 0.6113], ["Y", 0.2022, 0.0759, 0.758], ["Y", 0.9968, 0.6744, 0.934], ["O", 0.7957, 0.6833, 0.665], ["Ga", 0.8772, 0.3659, 0.6318], ["O", 0.202, 0.8651, 0.752], ["O", 0.8719, 0.7679, 0.8498], ["N", 0.4325, 0.5016, 0.7277], ["N", 0.45, 0.2346, 0.9151], ["Ga", 0.512, 0.337, 0.6328], ["N", 0.3533, 0.1639, 0.6169], ["O", 0.9693, 0.6727, 0.8016], ["Y", 0.3252, 0.5344, 0.6433], ["N", 0.2226, 0.3427, 0.675], ["O", 0.2741, 0.3177, 0.7777], ["Y", 0.3332, 0.865, 0.6359]]}, "definitions": "The barrier for holes is the channel's valence edge less the insulator's, and that for electrons is the insulator's conduction edge less the channel's. By our own rule, the glass's valence edge passes over one filled level for every 20 anions, which in oxides usually puts it 0.2 to 0.7 eV under the highest, and with nitrogen can put it further. Its conduction edge passes over up to as many empty levels that are spread over fewer than ten atoms.", "run_times": ["r²SCAN and HSE06 on the channel's crystal (8 atoms): 8 s on 16 vCPUs (Intel Xeon).", "melt, quench and vibrations of the glass with PET-MAD, 6 runs (106 atoms): 1,852 to 4,318 s each on 4 vCPUs (AMD EPYC).", "r²SCAN relaxation of the glass in the DFT code, 6 runs (106 atoms): 170 to 486 s each on 16 vCPUs (Intel Xeon).", "levels of the glass in the DFT code, once with HSE06 and twice with dielectric-dependent PBE0, 6 runs (106 atoms): 339 to 698 s each on 16 vCPUs (Intel Xeon).", "melt and quench of the insulator on the channel with PET-MAD, 10 runs (282 atoms): 1,241 to 2,093 s each on 16 vCPUs (AMD EPYC).", "r²SCAN relaxation of the stack in the DFT code, 10 runs (378 atoms): 230 to 674 s each on 16 vCPUs (Intel Xeon)."]}